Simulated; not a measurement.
{"formula": "Y2ZnGa3", "space_group": "P3m1", "property": "electric field gradients and quadrupole couplings", "method": {"name": "r²SCAN", "program": "our DFT code", "known_error": "In our tests on 74 crystals, 83 quadrupole couplings of various elements lay typically 10% from the measured ones, and within 25% four times in five, though small ones can be far off."}, "notes": ["The gradients are for atoms at rest. Vzz is the tensor's principal value of largest size. A coupling is the size of eQVzz/h, for the isotope's tabulated quadrupole moment Q (Stone, IAEA, INDC(NDS)-0833, 2021). A site's number counts its element's sites in the structure's order."], "caution": "Some of these results are doubtful; see the notes after them.", "values": {"sites": {"Y1": {"Vzz_1e21_V_per_m2": -0.92, "asymmetry": 0.0}, "Y2": {"Vzz_1e21_V_per_m2": -1.79, "asymmetry": 0.0}, "Zn": {"Vzz_1e21_V_per_m2": 7.22, "asymmetry": 0.0, "isotope": "67Zn", "quadrupole_coupling_size_MHz": 21.3, "highest_NQR_line_MHz": 6.39}, "Ga1": {"Vzz_1e21_V_per_m2": 0.94, "asymmetry": 0.0, "Vzz_axis": "along c", "isotope": "69Ga", "quadrupole_coupling_size_MHz": 3.9, "highest_NQR_line_MHz": 1.95}, "Ga2": {"Vzz_1e21_V_per_m2": 7.51, "asymmetry": 0.0, "Vzz_axis": "along c", "isotope": "69Ga", "quadrupole_coupling_size_MHz": 31.1, "highest_NQR_line_MHz": 15.5}, "Ga3": {"Vzz_1e21_V_per_m2": 2.92, "asymmetry": 0.0, "Vzz_axis": "along c", "isotope": "69Ga", "quadrupole_coupling_size_MHz": 12.1, "highest_NQR_line_MHz": 6.04}}}, "structure": {"cell": {"a": 4.327, "c": 7.456}, "sites": [["Y", "1a", 0, 0, 0], ["Y", "1a", 0, 0, 0.4886], ["Zn", "1b", "1/3", "2/3", 0.2349], ["Ga", "1b", "1/3", "2/3", 0.7656], ["Ga", "1c", "2/3", "1/3", 0.2497], ["Ga", "1c", "2/3", "1/3", 0.7262]], "relaxed_in": "r²SCAN", "starting_structure": "a calculated one, made by putting other elements into a structure from the Materials Project or the Crystallography Open Database and relaxing it with the learned potential PET-OMat"}, "ground_state": {"method": "r²SCAN", "program": "our DFT code", "energy_above_hull_meV_per_atom": 35, "magnetic_order": "none"}, "repeats": [{"of": "a calculation of field gradients", "report": ["Electric field gradients at Ga, by VASP in r²SCAN, for the crystal at rest. Vzz is the tensor's principal value of largest size, in 10²¹ V/m², and η its asymmetry. C_Q is the size of eQVzz/h, for ⁶⁹Ga, which has spin 3/2 and Q = +171 mb. Every atom is held where it was in our DFT code's calculation of the field gradients.", "Ga1: Vzz = +1.17 along c and η = 0, so ⁶⁹Ga has C_Q = 4.86 MHz and its NQR line at 2.43 MHz.", "Ga2: Vzz = +7.23 along c and η = 0, so ⁶⁹Ga has C_Q = 29.9 MHz and its NQR line at 15.0 MHz.", "Ga3: Vzz = +3.02 along c and η = 0, so ⁶⁹Ga has C_Q = 12.5 MHz and its NQR line at 6.23 MHz.", "Of these sites Ga2 counts, since its gradient is the largest.", "Vzz at other sites: Y1 −0.89, Y2 −1.67, Zn +6.99.", "In our tests in r²SCAN, gradients of over 10²¹ V/m² differed between the two codes by 2.5% in the median, and by 14% or more at one site in ten.", "The number of sites follows from the structure, which the repeat holds, so it isn't checked."]}], "notes_on_the_results": {"notes": ["At Ga1, a coarser mesh of k-points changes the gradient by 5%.", "By Löwdin's projections, Ga1's p orbital along the axis of Vzz holds 0.91 electrons, and the two across it 0.77 each on average; Ga2's p orbital along the axis of Vzz holds 0.83 electrons, and the two across it 1.05 each on average; Ga3's p orbital along the axis of Vzz holds 0.80 electrons, and the two across it 0.78 each on average. These counts move charge from anions to cations, so they compare only between sites with like neighbours, and to about 0.03 electron. In our tests such counts followed large changes of a gradient, but not always those of about 10%.", "At Y1, Y2 and Zn, a coarser mesh of k-points may change the gradient by up to a quarter, or by 0.04 × 10²¹ V/m² where it is small.", "The remaining notes are on the crystal's structure and ground state.", "Another structure of this formula, one from Alexandria in space group Imm2, lies 7 meV per atom below the crystal."]}, "run_times": {"this_property": ["Our DFT code, r²SCAN single point with electric field gradients (6 atoms, 3,600 k-points): 21 s on 16 vCPUs (AMD EPYC).", "Our DFT code, r²SCAN single point with electric field gradients (6 atoms, 1,944 k-points): 39 s on 4 vCPUs (AMD EPYC).", "Our DFT code, r²SCAN single point (6 atoms, 972 k-points): 28 s on 4 vCPUs (AMD EPYC).", "Together these used 10 vCPU-minutes."]}}